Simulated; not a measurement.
{"formula": "Ca2Bi2Se5", "space_group": "P-3m1", "property": "doping limits", "method": {"name": "r²SCAN+rVV10 supercells of the charged native defects, at one k-point, corrected for their size, and set against HSE06's band edges", "program": "VASP 6.6.1, with our DFT code for the band edges and the permittivity, and pydefect 0.10.1 for the correction", "known_error": "Where two crystals' limits differed by 0.75 eV or more, the one with the lower value had reached the higher measured carrier density in 26 of 26 p-type pairs, mostly against three oxides, and 36 of 47 n-type ones, and in wide gaps the limits can be too hopeful by 0.7 eV or more."}, "notes": ["The limits are from vacancies of Ca, Bi and Se; interstitial Ca, Bi and Se; the antisites Se on Ca, Se on Bi, Ca on Se, Bi on Ca, Ca on Bi and Bi on Se. Net charges are in brackets, with any spin. With its electrons paired, each is taken at its usual charges, or, if it has none, at growing charges of both signs, up to one that is too great for it, and beyond 4 only as far as its ions' full charges lead. Unpaired electrons are tried where one of those states has a level for them. A listed state needn't be the defect's stable one anywhere in the gap, and at a high charge may include carriers that the host traps beside it. The supercell has 63 atoms, and its images lie 11.0 Å apart. There, at one mean-value k-point, away from Γ, VASP relaxed 69 defect structures with PBEsol, and then, with r²SCAN+rVV10, each defect's best at each charge that it held. A relaxation stops, often at its first step in the second functional, once it is predicted to gain under 4 meV more in the first or 8 meV in the second, and that gain is counted. One that runs out of steps may have up to 50 meV left. The size correction (after Kumagai and Oba) uses a static permittivity of 12 to 37 by axis.", "A limit is the Fermi level at which the first of these native defects costs nothing, and says nothing of whether a dopant dissolves or is shallow.", "The remaining notes are on the crystal's structure and ground state.", "The ground state's two gaps alone don't show whether spin–orbit coupling has inverted the bands.", "Without spin–orbit coupling, the gap in r²SCAN+rVV10 of a compound of Pb, Bi or Po can be far wider than the real one, as it is in PbTe and Bi₂Te₃.", "With spin–orbit coupling a gap in r²SCAN+rVV10 is usually too narrow, unless the bands are inverted, so it needn't be nearer the real one than the gap without."], "caution": "Some of these results are doubtful; see the notes after them.", "structure": {"cell": {"a": 4.163, "c": 16.638}, "sites": [["Ca", "2d", "1/3", "2/3", 0.1027], ["Bi", "2c", 0, 0, 0.3227], ["Se", "1a", 0, 0, 0], ["Se", "2d", "1/3", "2/3", 0.4147], ["Se", "2d", "1/3", "2/3", 0.7955]], "relaxed_in": "r²SCAN+rVV10", "starting_structure": "a calculated one, made by putting other elements into a structure from the Materials Project or the Crystallography Open Database and relaxing it with the learned potential PET-OMat"}, "values": {"host_band_gap_eV": 1.44, "p_type_limit_above_valence_band_eV": 0.36, "n_type_limit_below_conduction_band_eV": 0.4, "growth_for_these_limits": "the best for each doping"}, "ground_state": {"method": "r²SCAN+rVV10", "program": "our DFT code", "energy_above_hull_meV_per_atom": 15, "magnetic_order": "none"}, "notes_on_the_results": {"notes": ["Aligned by the mean electrostatic potential, HSE06's valence-band top lies 0.20 eV below r²SCAN+rVV10's, and its conduction-band bottom 0.05 eV above r²SCAN+rVV10's, whose gap is 1.19 eV with the supercell's settings. These values leave out spin–orbit coupling, which narrows the ground state's gap by 0.69 eV. The chemical potentials are bounded by the crystal's competing phases, calculated in our DFT code with r²SCAN+rVV10 at 0 K. Any lower form of its own formula is ignored. These energies put the crystal 15 meV per atom above its competing phases of other formulas, which is within the functional's error, so it is taken as level with them, which narrows the chemical potentials' range or fixes them.", "p-type limit: 0.36 eV, counted from the valence-band top into the gap. With the Fermi level there, Bi on Ca (+) costs nothing. This is with chemical potentials, counted from the elements at 0 K, of −4.67 eV for Ca, −1.10 eV for Bi and 0.00 eV for Se, in equilibrium with elemental Se, solid Bi₂Se₃ from the Materials Project and solid CaSe from the Materials Project.", "In that growth, with the Fermi level at the valence-band top, the formation energies, in the order in which the donors would pin it, are −0.36 eV for Bi on Ca (+), −0.47 eV for interstitial Bi (3+), −0.08 eV for interstitial Ca (2+), 0.74 eV for the Se vacancy (2+), 0.87 eV for Se on Ca (2+), 2.55 eV for interstitial Bi (5+), 1.12 eV for interstitial Bi (2+, spin 1/2), 0.59 eV for Se on Bi (+), 3.36 eV for interstitial Bi (4+, spin 1/2), 3.73 eV for Ca on Se (4+), 2.32 eV for Ca on Se (2+), 3.74 eV for Ca on Se (3+, spin 1/2), 1.40 eV for Se on Ca (+, spin 1/2), 1.53 eV for the Se vacancy (+, spin 1/2) and 3.58 eV for Ca on Se (+, spin 1/2). Where a defect costs more at a greater charge, by these energies it never takes that charge with the Fermi level in the gap. Bi on Ca (+) has 6 Se at 2.90 to 2.99 Å, where Ca had 6 Se at 2.94 Å.", "n-type limit: 0.40 eV, counted from the conduction-band bottom into the gap. With the Fermi level there, the Ca vacancy (2−) costs nothing. This is with chemical potentials, counted from the elements at 0 K, of −3.94 eV for Ca, 0.00 eV for Bi and −0.73 eV for Se, in equilibrium with elemental Bi, solid Bi₂Se₃ from the Materials Project and solid CaSe from the Materials Project.", "In that growth, with the Fermi level at the conduction-band bottom, the formation energies, in the order in which the acceptors would pin it, are −0.79 eV for the Ca vacancy (2−), −0.26 eV for Ca on Bi (−), −0.06 eV for Bi on Se (−), 0.16 eV for the Bi vacancy (3−), 1.00 eV for Se on Ca (4−), 1.38 eV for Se on Ca (3−, spin 1/2), 1.14 eV for Se on Ca (2−), 1.24 eV for the Se vacancy (2−), 1.53 eV for the Bi vacancy (2−, spin 1/2), 2.36 eV for interstitial Se (2−), 1.40 eV for the Se vacancy (−, spin 1/2), 2.84 eV for interstitial Se (−, spin 1/2), 5.95 eV for Ca on Se (2−) and 5.93 eV for Ca on Se (−, spin 1/2). Where a defect costs more at a greater charge, by these energies it never takes that charge with the Fermi level in the gap. For Ca on Se (4−) there is only a rough estimate from PBEsol, by which it would pin the Fermi level later. Around the Ca vacancy (2−), its 6 nearest Se (at first 2.94 Å away) move about 0.1 Å outwards.", "Se on Ca (4+), Se on Ca (3+), Bi on Ca (3+) and Bi on Ca (2+) are left out, since each doesn't hold that charge here, and takes electrons from the valence band or from distant atoms. Whether a defect holds a charge was tested only in PBEsol or r²SCAN, so a state that is left out might be held with the Fermi level between r²SCAN's band edge and HSE06's. A hole or an electron in a wide orbital that is made of a band's own states is taken to move with that band's edge from r²SCAN to HSE06. The formation energies above include that change, which is 0.20 eV for interstitial Bi (4+, spin 1/2), 0.20 eV for Se on Ca (+, spin 1/2), 0.39 eV for Ca on Se (4+), 0.20 eV for the Bi vacancy (2−, spin 1/2), 0.05 eV for Se on Ca (3−, spin 1/2), 0.10 eV for Ca on Se (2−) and 0.10 eV for Ca on Se (−, spin 1/2)."]}, "run_times": {"this_property": ["Our DFT code, r²SCAN single point, 2 runs (9 atoms): 6 s (36 k-points) and 13 s (225 k-points) on 4 vCPUs (AMD EPYC).", "Our DFT code, r²SCAN single point with band energies, 2 runs (9 atoms, 36 k-points): 7 s (bands at 5 k-points) and 18 s (bands at 59 k-points) on 4 vCPUs (AMD EPYC).", "Our DFT code, HSE06 single point (9 atoms, 98 k-points): 47 s on 16 vCPUs (AMD EPYC).", "Our DFT code, r²SCAN single point with band energies (9 atoms, 98 k-points, bands at 4 k-points): 9 s on 4 vCPUs (AMD EPYC).", "Our DFT code, r²SCAN DFPT Γ-point phonons, permittivity and Born charges with their ground state (9 atoms, 144 k-points, further k-points of its own for the field's response): 55 s on 16 vCPUs (AMD EPYC).", "pydefect, finite-size charge corrections, 98 runs: 2 to 5 s each on 4 vCPUs, summing to 4.6 min.", "Its runs, timed or not, include those on the perfect crystal, and any on an element, but not those behind its hull of competing phases."]}}